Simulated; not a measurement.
{"formula": "C28H26N2Te2", "space_group": "P-1", "property": "Bader charges", "method": {"name": "r²SCAN+rVV10, with Bader's analysis of the density", "program": "our DFT code", "known_error": "In our tests on over 100 crystals, our DFT code's and VASP's mean charges of an element differed by 0.01 e in the median, and by about 0.3 e at most, in perchlorates, where our DFT code's match a calculation with all the electrons."}, "notes": ["Sites are numbered by element in the order of the structure's list, and are given only where an element's atoms differ by 0.05 e or more.", "A Bader charge is not an oxidation state: in a salt it's usually smaller, and in an alloy it also counts how the atoms share the space.", "Our own script averages the atoms' charges, and gives any maximum of the density on a bond between two like atoms of a non-metal or metalloid to those atoms.", "The values leave out spin–orbit coupling."], "caution": "The crystal's structure or ground state is in some doubt; see the notes after the results.", "structure": {"cell": {"a": 5.853, "b": 7.662, "c": 13.825, "alpha": 100.36, "beta": 90.21, "gamma": 106.13}, "sites": [["C", "2i", 0.011, 0.036, 0.1906], ["C", "2i", 0.204, 0.3851, 0.4481], ["C", "2i", 0.2341, 0.0932, 0.8361], ["C", "2i", 0.2853, 0.4688, 0.3668], ["C", "2i", 0.2947, 0.245, 0.4708], ["C", "2i", 0.2998, 0.6807, 0.1155], ["C", "2i", 0.3241, 0.1481, 0.9341], ["C", "2i", 0.3499, 0.6823, 0.9351], ["C", "2i", 0.3819, 0.1551, 0.7631], ["C", "2i", 0.3851, 0.7327, 0.2136], ["C", "2i", 0.4444, 0.7396, 0.0404], ["C", "2i", 0.4608, 0.4122, 0.3126], ["C", "2i", 0.4483, 0.7243, 0.6632], ["C", "2i", 0.467, 0.1901, 0.4156], ["H", "2i", 0.0213, 0.1744, 0.1768], ["H", "2i", 0.0614, 0.0514, 0.2684], ["H", "2i", 0.1455, -0.0122, 0.1477], ["H", "2i", 0.1175, 0.5963, 0.0964], ["H", "2i", 0.1713, 0.6985, 0.9276], ["H", "2i", 0.2122, 0.0996, 0.9919], ["H", "2i", 0.2273, 0.1834, 0.5335], ["H", "2i", 0.314, 0.1117, 0.6868], ["H", "2i", 0.3095, 0.7634, 0.7061], ["H", "2i", 0.3369, 0.5364, 0.9074], ["H", "2i", 0.4644, 0.7646, 0.8879], ["H", "2i", 0.4624, 0.9167, 0.5656], ["H", "2i", 0.4704, 0.5228, 0.7487], ["N", "2i", 0.0425, 0.4385, 0.5117], ["Te", "2i", 0.1462, 0.6741, 0.3296]], "relaxed_in": "r²SCAN+rVV10", "starting_structure": "a measured one from the Crystallography Open Database"}, "values": {"mean_charges_e": {"C": -0.04, "H": 0.04, "N": -0.61, "Te": 0.73}, "charges_of_unlike_sites_e": {"C1": -0.03, "C2": 0.43, "C3": -0.02, "C4": -0.36, "C5": -0.03, "C6": -0.05, "C7": -0.05, "C8": -0.02, "C9": -0.04, "C10": -0.35, "C11": -0.01, "C12": -0.01, "C13": -0.03, "C14": -0.02, "H1": 0.02, "H2": 0.03, "H3": 0.03, "H4": 0.04, "H5": 0.01, "H6": 0.03, "H7": 0.05, "H8": 0.02, "H9": 0.06, "H10": 0.04, "H11": 0.03, "H12": 0.04, "H13": 0.07}, "mean_basin_volumes_Å3": {"C": 10.7, "H": 7.0, "N": 11.8, "Te": 35.7}}, "ground_state": {"method": "r²SCAN+rVV10", "program": "our DFT code", "energy_above_hull_meV_per_atom": 199, "magnetic_order": "none"}, "notes_on_the_results": {"notes": ["The remaining notes are on the crystal's structure and ground state.", "Its volume ends 5% smaller than in the measured structure from which it began. The calculation leaves out thermal and zero-point expansion.", "In our tests on crystals of molecules, so narrow a gap in r²SCAN+rVV10 was typically 25 to 40% narrower than HSE06's, which may itself be too narrow."]}, "run_times": {"this_property": ["Our DFT code, r²SCAN+rVV10 single point with Bader charges (58 atoms, 72 k-points): 33 s on 16 vCPUs (AMD EPYC)."]}}